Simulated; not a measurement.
{"material": "amorphous SiO₂/largely crystalline HfO₂ with an oxide layer of 50% Lu and 50% V", "family": "dipole layers between amorphous silica and largely crystalline hafnia", "design": {"dopant": "V", "codopant": "Lu", "share": 50}, "added_cations_1e14_per_cm2": {"Lu": 3.63, "V": 3.63}, "method": "Learned potentials made this structure. NEP89 quenched the two films, and PET-MAD relaxed them, and then, with every mass set to 25 u, melted the middle of the stack at 5000 K, held it at 3200 K for 4.5 ps, cooled it to 1400 K in 9 ps and then to 100 K, and relaxed it. r²SCAN at 500 eV (PAW, Γ point, dipole correction) then relaxed it for up to 12 steps, towards 0.12 eV/Å. Atoms tagged 0 stayed where the potentials put them, and those tagged 2 moved as one body. The undoped stacks' and crystalline oxides' values were calculated beforehand in the DFT code, with the same PAW files. A threshold shift is the vacuum step of a blank, which is the same stack with a layer of HfO₂, less this stack's.", "check_against_measurements": "This method missed its check: for six elements, differences between mean shifts were 0.32 V off, where 0.25 was allowed and predicting no change gives 0.44. That supports a large change's direction, and not its size. The other quantities are unchecked. No measured shift was compared for Lu. No measured shift was compared for V.", "limits": "There is no silicon channel, gate metal or fixed charge, and the layer was put at the interface by hand. The potentials have no explicit long-range electrostatics. PET-MAD's energies favour large dipoles more than r²SCAN's do, so it probably exaggerates differences between layers. The slab's free faces can set its gap. The melt's height is fixed by an assumed volume for each oxide, which the added thickness mostly repeats.", "note": "This is one small glass. Its step scatters from glass to glass by 0.6 to 1.2 V, depending on the layer, so only the mean of many is a prediction. A state's shares are as the DFT code divides it among the atoms, and another division would give other shares.", "zero_of_the_shifts": "The blank only adds HfO₂ to HfO₂, which should shift nothing, yet its vacuum step lies 0.26 ± 0.05 V from that of the stack with no layer, for an unknown cause. So the zero of these shifts is unsure by about that much, and those from the blank were mostly more negative than the measured ones. This layer's mean shift is negative from the blank and positive from the stack with no layer, so the calculation doesn't show which way it moves a threshold.", "threshold_shift_of_all_cells_V": {"mean": -0.132, "standard_error": 0.076, "cells": 128, "mean_from_the_stack_with_no_layer": 0.132}, "r2SCAN": {"vacuum_step_hafnia_less_silica_eV": -1.559, "slab_gap_eV": 2.12, "highest_filled_state_shares": {"O": 0.93, "Si": 0.04, "Hf": 0.0, "Lu": 0.03, "V": 0.0}, "lowest_empty_state_shares": {"O": 0.24, "Si": 0.03, "Hf": 0.01, "Lu": 0.0, "V": 0.73}, "threshold_shift_V": 0.066, "largest_force_left_eV_per_angstrom": 0.069, "dopants": {"Lu": {"effective_coordination_number": 5.62, "oxygen_bond_angstrom": 2.228, "share_of_its_oxygens_on_Si": 0.38, "share_of_its_oxygens_on_Hf": 0.29}, "V": {"effective_coordination_number": 3.84, "oxygen_bond_angstrom": 1.717, "share_of_its_oxygens_on_Si": 0.38, "share_of_its_oxygens_on_Hf": 0.12}}, "Si_O_Si_bridges": 42, "oxygens_on_one_Si": 12, "O_O_bonds": 0}, "HSE06_on_that_structure": {"vacuum_step_hafnia_less_silica_eV": -1.649, "slab_gap_eV": 3.442}, "structure_from_the_learned_potentials": {"cell_angstrom": [10.5, 10.5, 30.0], "elements": "O Si Si O O Si Si O O Si O O Si O O O O O Si O O O O O O O O O Si O O Si O O O Si Si O O O Si O O O Si O O Si O O Si Si Si O Si O O O O Si O O Si Si Si O Si Si O O O O Hf Hf O Hf Hf O O O Hf Hf O O O O O O O O O O Hf O O O Hf Hf Hf O O O O O O Hf O Hf O O O O O O O O O Hf Hf Hf O O O Hf O O O Hf O O Hf Hf Hf O O Hf O O Hf O O Hf O Hf O O O Lu V O O Lu O O Lu O V V O O O Lu V O O O O O", "tags": "100010111110100100110000101010101110111100001000010111000110101000100110121112112212122212122221121221112221121211222221211111121211212222111122111111111111111111111111", "positions_angstrom": [[0.004, 10.309, 10.422], [2.773, 7.508, 6.328], [5.548, 6.995, 7.132], [3.584, 1.217, 8.073], [2.366, 1.823, 10.328], [3.217, 6.475, 8.839], [10.274, 6.603, 10.278], [0.984, 0.851, 12.444], [4.264, 0.017, 10.42], [4.605, 0.256, 12.007], [7.802, 0.366, 10.225], [2.497, 7.604, 7.928], [2.16, 1.904, 11.955], [8.548, 8.969, 6.17], [0.393, 4.509, 6.907], [4.239, 8.51, 15.312], [6.854, 7.806, 7.644], [10.115, 5.268, 9.27], [3.768, 1.371, 9.654], [4.519, 9.355, 12.802], [9.142, 8.653, 8.741], [6.147, 5.694, 6.371], [2.276, 0.732, 5.941], [8.913, 0.657, 7.708], [0.84, 6.384, 11.639], [10.33, 0.14, 5.563], [7.918, 9.694, 15.743], [8.212, 4.478, 7.614], [0.61, 9.862, 11.902], [4.796, 1.503, 5.791], [8.698, 4.791, 12.509], [2.027, 4.667, 6.861], [3.111, 6.769, 10.428], [8.181, 2.437, 12.022], [4.918, 2.435, 10.072], [0.05, 9.358, 9.161], [6.158, 3.345, 9.629], [3.566, 1.366, 12.602], [6.081, 0.858, 12.159], [1.616, 3.335, 12.375], [6.69, 4.342, 7.071], [7.545, 0.778, 5.447], [4.416, 7.71, 6.176], [2.776, 3.269, 6.451], [7.651, 0.861, 11.817], [5.593, 3.934, 8.214], [2.401, 5.958, 5.893], [9.656, 5.201, 7.722], [9.346, 6.672, 7.112], [6.507, 4.31, 10.886], [8.824, 0.057, 6.175], [2.196, 7.352, 11.624], [9.456, 5.077, 16.013], [0.641, 7.852, 9.645], [1.202, 10.078, 6.268], [2.55, 5.073, 8.349], [4.798, 6.534, 8.493], [8.938, 6.963, 11.014], [8.423, 0.132, 13.003], [6.364, 1.635, 6.204], [7.623, 2.658, 9.353], [6.475, 1.238, 7.786], [7.409, 3.913, 12.174], [3.366, 1.736, 6.558], [7.773, 1.135, 8.77], [0.888, 9.844, 7.859], [3.507, 8.616, 13.818], [8.456, 7.984, 7.436], [6.737, 3.186, 5.959], [1.962, 8.978, 11.569], [10.222, 8.907, 12.808], [1.851, 8.677, 5.675], [6.358, 0.564, 19.294], [4.559, 2.169, 24.127], [7.986, 1.766, 18.88], [8.075, 3.184, 20.404], [0.924, 8.371, 20.313], [2.808, 1.02, 24.551], [4.562, 6.899, 18.913], [2.963, 2.04, 20.622], [2.806, 10.086, 23.024], [6.311, 10.084, 23.022], [1.138, 4.395, 19.019], [4.558, 3.422, 22.545], [4.463, 4.381, 18.708], [6.311, 8.712, 24.492], [9.809, 8.711, 24.503], [8.07, 8.674, 22.541], [4.712, 9.764, 19.005], [2.806, 6.273, 24.552], [6.401, 9.826, 20.91], [4.559, 0.697, 22.736], [9.806, 4.831, 23.028], [8.058, 5.949, 22.732], [6.31, 1.02, 24.55], [2.672, 9.776, 20.689], [8.073, 8.432, 20.406], [4.558, 7.419, 24.124], [2.818, 5.793, 19.34], [1.05, 8.673, 22.541], [8.061, 3.424, 22.543], [9.767, 9.795, 20.893], [2.795, 7.288, 20.712], [0.071, 9.208, 18.608], [1.058, 0.7, 22.735], [2.805, 4.832, 23.03], [4.557, 5.946, 22.737], [1.078, 3.005, 20.474], [6.239, 4.607, 20.833], [6.31, 3.461, 24.498], [9.765, 2.03, 20.638], [8.061, 0.7, 22.732], [10.185, 5.122, 14.572], [9.754, 7.182, 20.561], [1.057, 3.422, 22.548], [2.804, 8.712, 24.492], [6.308, 6.271, 24.551], [8.061, 2.167, 24.126], [6.308, 4.833, 23.027], [4.594, 3.197, 20.404], [4.56, 8.672, 22.541], [4.654, 1.759, 18.659], [2.091, 2.549, 16.758], [9.708, 0.57, 19.132], [8.038, 4.62, 18.965], [4.227, 0.881, 15.819], [9.82, 4.506, 20.869], [8.06, 7.419, 24.123], [9.746, 6.255, 17.084], [9.804, 3.459, 24.502], [6.36, 5.894, 19.241], [2.983, 0.536, 19.144], [1.055, 7.42, 24.125], [2.91, 4.564, 20.918], [9.805, 6.268, 24.553], [9.809, 10.081, 23.026], [9.808, 1.016, 24.553], [1.056, 5.948, 22.737], [4.546, 8.353, 20.426], [7.676, 8.018, 13.589], [6.272, 2.044, 20.691], [9.914, 5.682, 19.132], [2.808, 3.462, 24.503], [1.058, 2.166, 24.13], [1.164, 6.876, 18.891], [6.337, 7.282, 20.701], [6.436, 3.88, 13.484], [10.248, 3.39, 13.179], [6.397, 4.128, 15.236], [2.534, 10.008, 17.373], [7.918, 7.167, 18.704], [4.226, 2.903, 16.817], [4.914, 4.718, 15.724], [6.346, 2.694, 16.043], [9.464, 6.824, 13.074], [2.389, 9.73, 14.411], [0.397, 2.311, 16.436], [8.575, 9.242, 14.25], [1.124, 1.348, 19.178], [2.923, 7.27, 13.115], [9.755, 8.171, 15.085], [9.116, 8.435, 17.119], [3.352, 9.984, 15.886], [9.914, 3.74, 16.854], [7.816, 5.067, 15.755], [10.108, 0.976, 17.118], [0.133, 2.14, 14.815], [7.956, 9.762, 18.82]]}, "structure_after_r2SCAN": {"cell_angstrom": [10.5, 10.5, 30.0], "elements": "O Si Si O O Si Si O O Si O O Si O O O O O Si O O O O O O O O O Si O O Si O O O Si Si O O O Si O O O Si O O Si O O Si Si Si O Si O O O O Si O O Si Si Si O Si Si O O O O Hf Hf O Hf Hf O O O Hf Hf O O O O O O O O O O Hf O O O Hf Hf Hf O O O O O O Hf O Hf O O O O O O O O O Hf Hf Hf O O O Hf O O O Hf O O Hf Hf Hf O O Hf O O Hf O O Hf O Hf O O O Lu V O O Lu O O Lu O V V O O O Lu V O O O O O", "tags": "100010111110100100110000101010101110111100001000010111000110101000100110121112112212122212122221121221112221121211222221211111121211212222111122111111111111111111111111", "positions_angstrom": [[0.006, 10.278, 10.445], [2.773, 7.508, 6.328], [5.548, 6.995, 7.132], [3.584, 1.217, 8.073], [2.392, 1.792, 10.361], [3.217, 6.475, 8.839], [10.258, 6.596, 10.266], [0.987, 0.777, 12.457], [4.24, -0.053, 10.397], [4.594, 0.118, 11.989], [7.775, 0.323, 10.192], [2.497, 7.604, 7.928], [2.181, 1.816, 11.988], [8.548, 8.969, 6.17], [0.393, 4.509, 6.907], [4.207, 8.289, 15.284], [6.854, 7.806, 7.644], [10.115, 5.268, 9.27], [3.778, 1.329, 9.656], [4.514, 9.207, 12.768], [9.142, 8.653, 8.741], [6.147, 5.694, 6.371], [2.276, 0.732, 5.941], [8.913, 0.657, 7.708], [0.817, 6.322, 11.615], [10.33, 0.14, 5.563], [7.843, 9.523, 15.635], [8.212, 4.478, 7.614], [0.6, 9.79, 11.919], [4.796, 1.503, 5.791], [8.641, 4.69, 12.495], [2.027, 4.667, 6.861], [3.105, 6.732, 10.425], [8.121, 2.349, 11.986], [4.96, 2.358, 10.069], [0.05, 9.358, 9.161], [6.158, 3.315, 9.61], [3.57, 1.225, 12.617], [6.069, 0.708, 12.162], [1.65, 3.235, 12.469], [6.69, 4.342, 7.071], [7.545, 0.778, 5.447], [4.416, 7.71, 6.176], [2.776, 3.269, 6.451], [7.624, 0.765, 11.789], [5.593, 3.934, 8.214], [2.401, 5.958, 5.893], [9.656, 5.201, 7.722], [9.346, 6.672, 7.112], [6.481, 4.286, 10.865], [8.824, 0.057, 6.175], [2.176, 7.278, 11.619], [9.361, 4.826, 15.942], [0.634, 7.843, 9.649], [1.202, 10.078, 6.268], [2.55, 5.073, 8.349], [4.798, 6.534, 8.493], [8.923, 6.931, 11.009], [8.45, 0.05, 12.944], [6.364, 1.635, 6.204], [7.644, 2.654, 9.346], [6.475, 1.238, 7.786], [7.35, 3.826, 12.15], [3.366, 1.736, 6.558], [7.773, 1.135, 8.77], [0.888, 9.844, 7.859], [3.516, 8.456, 13.784], [8.456, 7.984, 7.436], [6.737, 3.186, 5.959], [1.953, 8.905, 11.601], [10.214, 8.824, 12.819], [1.851, 8.677, 5.675], [6.181, 0.306, 19.186], [4.378, 1.885, 24.014], [7.808, 1.513, 18.776], [7.894, 2.915, 20.293], [0.75, 8.108, 20.21], [2.627, 0.737, 24.438], [4.399, 6.641, 18.808], [2.785, 1.772, 20.526], [2.625, 9.802, 22.911], [6.13, 9.801, 22.909], [0.962, 4.134, 18.924], [4.378, 3.138, 22.432], [4.263, 4.111, 18.588], [6.13, 8.428, 24.379], [9.628, 8.427, 24.39], [7.889, 8.39, 22.427], [4.535, 9.507, 18.891], [2.626, 5.989, 24.439], [6.223, 9.553, 20.789], [4.378, 0.413, 22.623], [9.625, 4.547, 22.915], [7.877, 5.666, 22.619], [6.129, 0.736, 24.437], [2.498, 9.511, 20.573], [7.903, 8.175, 20.294], [4.377, 7.136, 24.011], [2.644, 5.533, 19.234], [0.87, 8.39, 22.427], [7.88, 3.14, 22.43], [9.586, 9.534, 20.782], [2.636, 7.02, 20.608], [-0.103, 8.942, 18.515], [0.877, 0.417, 22.622], [2.624, 4.549, 22.917], [4.376, 5.663, 22.624], [0.896, 2.739, 20.365], [6.051, 4.337, 20.713], [6.129, 3.178, 24.385], [9.585, 1.763, 20.53], [7.88, 0.416, 22.619], [10.144, 4.907, 14.539], [9.574, 6.92, 20.476], [0.876, 3.138, 22.435], [2.623, 8.429, 24.379], [6.128, 5.988, 24.438], [7.88, 1.883, 24.013], [6.128, 4.55, 22.914], [4.416, 2.928, 20.3], [4.379, 8.388, 22.427], [4.48, 1.515, 18.584], [1.958, 2.255, 16.676], [9.531, 0.318, 19.023], [7.866, 4.363, 18.87], [4.169, 0.612, 15.906], [9.642, 4.231, 20.763], [7.879, 7.136, 24.01], [9.612, 6.011, 17.008], [9.623, 3.175, 24.389], [6.198, 5.646, 19.135], [2.802, 0.287, 19.046], [0.874, 7.136, 24.012], [2.742, 4.299, 20.806], [9.624, 5.984, 24.44], [9.628, 9.798, 22.913], [9.627, 0.732, 24.44], [0.875, 5.664, 22.624], [4.377, 8.086, 20.309], [7.624, 7.936, 13.428], [6.095, 1.767, 20.595], [9.742, 5.434, 19.05], [2.627, 3.178, 24.39], [0.877, 1.883, 24.017], [0.99, 6.616, 18.813], [6.173, 7.014, 20.597], [6.337, 3.717, 13.421], [10.193, 3.212, 13.091], [6.285, 3.905, 15.175], [2.348, 9.697, 17.309], [7.757, 6.91, 18.602], [4.089, 2.702, 16.756], [4.817, 4.525, 15.684], [6.212, 2.458, 15.958], [9.45, 6.684, 13.062], [2.385, 9.552, 14.382], [0.258, 2.042, 16.353], [8.534, 9.108, 14.146], [0.947, 1.096, 19.072], [2.911, 7.122, 13.09], [9.641, 7.923, 14.995], [8.969, 8.197, 17.005], [3.283, 9.723, 15.899], [9.799, 3.481, 16.783], [7.728, 4.816, 15.658], [9.957, 0.701, 17.008], [-0.018, 1.933, 14.728], [7.782, 9.505, 18.7]]}, "run_times": ["melt and quench of 2 cells with the learned potential PET-MAD, 64 runs (168 atoms): 2,407 to 5,410 s each on 4 vCPUs (AMD EPYC, Intel Xeon).", "r²SCAN relaxation, 128 runs (168 atoms): 108 to 1,601 s each on 16 vCPUs (AMD EPYC, Intel Xeon).", "HSE06 single point, 4 runs (168 atoms): 664 to 1,218 s each on 16 vCPUs (AMD EPYC, Intel Xeon)."]}